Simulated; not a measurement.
{"formula": "As2O5", "space_group": "P2_12_12_1", "property": "refractive index and optical absorption", "method": {"name": "r²SCAN by independent particles, moved to HSE06's gap, without excitons, local fields, phonons or spin–orbit coupling", "program": "dft", "known_error": "In our tests on 54 crystals with direct gaps over 1.2 eV, it missed the refractive index measured below the gap by 3% on average, while Abbe numbers were about a quarter too high, and absorption near the edge was often only half the measured."}, "notes": ["The onsets share the error of HSE06's gap. In our tests on 150 semiconductors to which it gave 1 to 4 eV, HSE06 missed the measured gap by 0.3 eV on average, and was up to about 1 eV too narrow in ionic ones.", "The remaining notes are on the crystal's structure and ground state.", "The gap in r²SCAN is typically 20 to 30% too narrow, by our tests."], "structure": {"cell": {"a": 4.643, "b": 8.49, "c": 8.692}, "sites": [["As", "4a", 0.1156, 0.0326, 0.284], ["As", "4a", 0.1221, 0.6528, 0.902], ["O", "4a", 0.0492, 0.0049, 0.4748], ["O", "4a", 0.0965, 0.3161, 0.5408], ["O", "4a", 0.1392, 0.1088, 0.7538], ["O", "4a", 0.1755, 0.52, 0.3306], ["O", "4a", 0.2109, 0.2233, 0.2525]], "relaxed_in": "r²SCAN", "starting_structure": "a measured one from the Crystallography Open Database"}, "values": {"refractive_index_at_long_wavelengths": 1.81, "electronic_permittivity": 3.27, "refractive_index_at_589_nm": 1.84, "refractive_index_at_589_nm_by_polarisation": {"along a": 1.83, "along b": 1.85, "along c": 1.83}, "birefringence_at_long_wavelengths": 0.022, "birefringence_at_589_nm": 0.022, "abbe_number": 41, "onset_of_direct_absorption_at_1_per_μm_eV": 4.63, "onset_above_band_gap_eV": 0.86, "onset_of_direct_absorption_at_10_per_μm_eV": 5.55, "direct_absorption_at_589_nm_per_μm": 0, "efficiency_of_an_ideal_solar_cell_0.5_μm_thick_by_direct_absorption_percent": 0.0}, "ground_state": {"method": "r²SCAN", "program": "dft", "energy_above_hull_meV_per_atom": 0, "magnetic_order": "none"}, "notes_on_the_results": {"notes": ["Every transition is moved up by 1.25 eV, which makes the least direct gap 3.77 eV, as in HSE06. That is also its band gap.", "The transition across r²SCAN's least direct gap, at Γ, is forbidden or nearly so: its Kane energy 2|p|²/m is under 0.01 eV. The first transition at that point whose mean Kane energy is 1 eV or more lies 0.87 eV higher.", "Direct absorption that is under 1 per μm, but can still matter in a thick piece, begins at the least direct gap of 3.77 eV.", "Some polarisation reaches 1 per μm at 4.57 eV, and at 4.74 eV all of them do, a spread of 0.17 eV. By axis, it is first reached at 4.64 eV along a, 4.74 eV along b and 4.57 eV along c.", "Up to 11 eV, the mean ε₂, smoothed, has a peak of 2.2 at 8.8 eV."]}, "run_times": {"this_property": ["HSE06 single point with band energies (28 atoms, 45 k-points, bands at 7 k-points): 78 s on 16 vCPUs (AMD EPYC).", "r²SCAN single point with independent-particle optics, 2 runs (28 atoms, 54 k-points): 41 s (1 k-point for the optics, 43 empty bands) and 12 min (77 empty bands) on 4 vCPUs (AMD EPYC).", "Together these used 72 vCPU-minutes."]}}